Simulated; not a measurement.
{"formula": "Fe2RuZnC", "space_group": "P4/mmm", "property": "magnetic moments under pressure", "method": {"name": "r²SCAN, from cells of slightly less and more volume with the shape and atoms relaxed, at 0 K", "program": "dft", "known_error": "In our tests of r²SCAN on three strongly magnetic metals, the net moment's fall with pressure was within 12% of the measured one in two of them, but three times too small in YFe₂, and in 29 crystals whose d ln m/d ln V was 1 or more, another meta-GGA found no magnetic order in half, and typically differed by a factor of two in the rest."}, "notes": ["The remaining notes are on the crystal's structure and ground state.", "r²SCAN puts the magnetic metals Cr, Fe and Co too low in energy beside many of their compounds, so one that has been made can seem unstable, most of all where that element is among its competing phases.", "r²SCAN can give a metal moments that are too large, or that the real one lacks, and can choose the wrong order."], "caution": "The crystal's structure or ground state is in some doubt; see the notes after the results.", "values": {"log_moment_slope_with_log_volume": 1.2, "hydrostatic_bulk_modulus_GPa": 189}, "structure": {"cell": {"a": 3.822, "c": 4.006}, "sites": [["Fe", "2e", 0, 0.5, 0.5], ["Ru", "1a", 0, 0, 0], ["Zn", "1c", 0.5, 0.5, 0], ["C", "1b", 0, 0, 0.5]], "relaxed_in": "r²SCAN", "starting_structure": "a calculated one from the Alexandria database"}, "ground_state": {"method": "r²SCAN", "program": "dft", "energy_above_hull_meV_per_atom": 135, "magnetic_order": "antiferromagnetic"}, "notes_on_the_results": {"notes": ["With 2% less and more volume (steps of 0.02 in ln V), and the shape and atoms relaxed, in the same magnetic order, the pressure changes by +3.94 and −3.62 GPa, which is a bulk modulus of 189 GPa. Each 1% of volume changes a by 0.37% and c by 0.25%.", "The integral of the spin density's size, which is 1.12 μB per atom, changes by −2.48% when squeezed and by +2.33% when stretched, so d ln m/d ln V is 1.20.", "The remaining notes are on the crystal's structure and ground state.", "In its magnetic order, a distortion shifts atoms by up to 0.02 Å, which is averaged out in the structure that is given."]}, "run_times": {"this_property": ["r²SCAN relaxation in a fixed cell, 5 runs (20 atoms, 384 k-points, spin-polarised): from 49 s (2 steps) to 71 s (3 steps) on 16 vCPUs (Intel Xeon), summing to 4.8 min."]}}